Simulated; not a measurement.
{"series": "Splitting the dimer of BeZ2, in the gas", "what_changes": "the ligand Z", "about": "These values are gathered from the members' own records, and the series may have further members that aren't given here. A pair of members is compared in the methods that have both. The methods disagree on it if two put it in opposite orders, each by more than any stated margin, and it's otherwise too close to tell if one is within that margin. Signs are counted likewise. A percentage is null where the mean size is within the margin. Agreement between methods doesn't show that they're right.", "quantities": [{"quantity": "the reaction's enthalpy at 298 K, in kJ/mol", "methods_and_checks": ["Single points, in Gaussian bases, on PBE0-D3(BJ) structures, with shared vibrational and spin–orbit terms. CCSD(T) is in a triple-zeta basis, with MP2's correction to quadruple zeta. A member may never have been made. The check that follows covers only the members that are marked as within it. On 20 measured enthalpies of splitting dimers (halides of Li, Na, K, Al, Ga, In, Sn and Fe, and Al2Me6), ωB97M-V is off by a mean of 5 kJ/mol (3.1%), and passes the marks that were set beforehand."], "members": [{"member": "BeH2 (Z = H)", "note": "The dimer is bridged by 2 H.", "ωB97M-V": 124.4, "PBE0-D3(BJ)": 144.9, "r²SCAN-D4": 144.5, "ωB97M(2)": 126.8, "CCSD(T)": 131.6}, {"member": "BeMe2 (Z = Me)", "note": "The dimer is bridged by 2 Me.", "ωB97M-V": 64.6, "PBE0-D3(BJ)": 83.3, "r²SCAN-D4": 79.6, "ωB97M(2)": 63.6, "CCSD(T)": 69.9}, {"member": "BeEt2 (Z = Et)", "note": "The dimer is bridged by 2 Et.", "ωB97M-V": 95.1, "PBE0-D3(BJ)": 113.1, "r²SCAN-D4": 110.0, "ωB97M(2)": 93.4, "CCSD(T)": 100.7}, {"member": "BeF2 (Z = F)", "note": "The dimer is bridged by 2 F.", "ωB97M-V": 147.6, "PBE0-D3(BJ)": 150.2, "r²SCAN-D4": 157.8, "ωB97M(2)": 144.8, "CCSD(T)": 150.0}, {"member": "BeCl2 (Z = Cl)", "note": "The dimer is bridged by 2 Cl.", "ωB97M-V": 103.2, "PBE0-D3(BJ)": 113.7, "r²SCAN-D4": 106.6, "ωB97M(2)": 102.4, "CCSD(T)": 103.0}, {"member": "BeBr2 (Z = Br)", "note": "The dimer is bridged by 2 Br.", "ωB97M-V": 98.0, "PBE0-D3(BJ)": 110.1, "r²SCAN-D4": 98.8, "ωB97M(2)": 97.2, "CCSD(T)": 97.7}, {"member": "BeI2 (Z = I)", "note": "The dimer is bridged by 2 I.", "ωB97M-V": 91.9, "PBE0-D3(BJ)": 106.9, "r²SCAN-D4": 89.5, "ωB97M(2)": 89.5, "CCSD(T)": 90.3}, {"member": "Be(NH2)2 (Z = NH2, amido)", "note": "The dimer is bridged by 2 NH2.", "ωB97M-V": 198.1, "PBE0-D3(BJ)": 211.7, "r²SCAN-D4": 206.8, "ωB97M(2)": 202.7, "CCSD(T)": 205.4}, {"member": "Be(NMe2)2 (Z = NMe2, dimethylamido)", "note": "The dimer is bridged by 2 NMe2.", "ωB97M-V": 223.4, "PBE0-D3(BJ)": 230.9, "r²SCAN-D4": 225.5, "ωB97M(2)": 225.1, "CCSD(T)": 231.3}, {"member": "Be(NEtMe)2 (Z = NEtMe, ethylmethylamido)", "note": "The dimer is bridged by 2 NEtMe.", "ωB97M-V": 219.6, "PBE0-D3(BJ)": 224.9, "r²SCAN-D4": 215.3, "ωB97M(2)": 220.1}, {"member": "Be(NEt2)2 (Z = NEt2, diethylamido)", "note": "The dimer is bridged by 2 NEt2.", "ωB97M-V": 207.9, "PBE0-D3(BJ)": 210.0, "r²SCAN-D4": 199.8, "ωB97M(2)": 206.9}, {"member": "Be(OH)2 (Z = OH, hydroxo)", "note": "The dimer is bridged by 2 OH.", "ωB97M-V": 211.4, "PBE0-D3(BJ)": 217.2, "r²SCAN-D4": 219.7, "ωB97M(2)": 212.3, "CCSD(T)": 218.8}, {"member": "Be(OMe)2 (Z = OMe, methoxo)", "note": "The dimer is bridged by 2 OMe.", "ωB97M-V": 232.4, "PBE0-D3(BJ)": 237.1, "r²SCAN-D4": 238.5, "ωB97M(2)": 235.8, "CCSD(T)": 240.6}, {"member": "Be(OEt)2 (Z = OEt, ethoxo)", "note": "The dimer is bridged by 2 OEt.", "ωB97M-V": 235.7, "PBE0-D3(BJ)": 239.6, "r²SCAN-D4": 238.7, "ωB97M(2)": 237.7, "CCSD(T)": 244.3}, {"member": "Be(OiPr)2 (Z = OiPr, isopropoxo)", "note": "The dimer is bridged by 2 OiPr.", "ωB97M-V": 242.4, "PBE0-D3(BJ)": 245.6, "r²SCAN-D4": 244.6, "ωB97M(2)": 243.3, "CCSD(T)": 250.0}, {"member": "Be(OtBu)2 (Z = OtBu, tert-butoxo)", "note": "The dimer is bridged by 2 OtBu.", "ωB97M-V": 229.8, "PBE0-D3(BJ)": 232.7, "r²SCAN-D4": 230.1, "ωB97M(2)": 224.3}], "agreement": {"margin": 4.0, "all methods": {"on_each_member's_sign": {"agree": 16, "disagree": 0}, "on_each_pair's_order": {"agree": 108, "disagree": 2, "too_close_to_tell": 10}}, "PBE0-D3(BJ) against ωB97M-V": {"on_each_member's_sign": {"agree": 16, "disagree": 0}, "on_each_pair's_order": {"agree": 109, "disagree": 0, "too_close_to_tell": 11}, "mean_difference": 9.15, "mean_absolute_difference_as_percent_of_the_mean_size": 5.4, "mean_absolute_difference_in_changes_between_members_as_percent_of_their_mean_size": 10.1}, "r²SCAN-D4 against ωB97M-V": {"on_each_member's_sign": {"agree": 16, "disagree": 0}, "on_each_pair's_order": {"agree": 111, "disagree": 2, "too_close_to_tell": 7}, "mean_difference": 5.02, "mean_absolute_difference_as_percent_of_the_mean_size": 4.0, "mean_absolute_difference_in_changes_between_members_as_percent_of_their_mean_size": 12.0}, "ωB97M(2) against ωB97M-V": {"on_each_member's_sign": {"agree": 16, "disagree": 0}, "on_each_pair's_order": {"agree": 113, "disagree": 0, "too_close_to_tell": 7}, "mean_difference": 0.025, "mean_absolute_difference_as_percent_of_the_mean_size": 1.2, "mean_absolute_difference_in_changes_between_members_as_percent_of_their_mean_size": 4.0}, "CCSD(T) against ωB97M-V": {"on_each_member's_sign": {"agree": 13, "disagree": 0}, "on_each_pair's_order": {"agree": 74, "disagree": 0, "too_close_to_tell": 4}, "mean_difference": 5.03, "mean_absolute_difference_as_percent_of_the_mean_size": 3.4, "mean_absolute_difference_in_changes_between_members_as_percent_of_their_mean_size": 5.3}}}]}